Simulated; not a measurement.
{"material": "amorphous SiO₂/largely crystalline HfO₂ with an oxide layer of 75% Eu and 25% Ga", "family": "dipole layers between amorphous silica and largely crystalline hafnia", "design": {"dopant": "Ga", "codopant": "Eu", "share": 75}, "added_cations_1e14_per_cm2": {"Eu": 5.44, "Ga": 1.81}, "method": "Learned potentials made this structure. NEP89 quenched the two films, and PET-MAD relaxed them, and then, with every mass set to 25 u, melted the middle of the stack at 5000 K, held it at 3200 K for 4.5 ps, cooled it to 1400 K in 9 ps and then to 100 K, and relaxed it. r²SCAN in VASP at 420 eV (PAW, Γ point, dipole correction) then relaxed it for up to 12 steps, towards 0.12 eV/Å. Atoms tagged 0 stayed where the potentials put them, and those tagged 2 moved as one body. A threshold shift is the vacuum step of a blank, which is the same stack with a layer of HfO₂, less this stack's. The learned potential is poor for open 4f shells, so it melted Y in place of Eu, and only the DFT relaxation tells the two apart. There Eu is trivalent, with its 4f electrons held in the core, so their levels are left out of the gap. Our DFT code has no PAW file of Eu, Gd or Yb with 4f in the core, so VASP calculated these cells. The undoped ones are our DFT code's.", "check_against_measurements": "This method missed its check: for six elements, differences between mean shifts were 0.32 V off, where 0.25 was allowed and predicting no change gives 0.44. That supports a large change's direction, and not its size. The other quantities are unchecked. No measured shift was compared for Eu. No measured shift was compared for Ga.", "limits": "There is no silicon channel, gate metal or fixed charge, and the layer was put at the interface by hand. The potentials have no explicit long-range electrostatics. PET-MAD's energies favour large dipoles more than r²SCAN's do, so it probably exaggerates differences between layers. The slab's free faces can set its gap. The melt's height is fixed by an assumed volume for each oxide, which the added thickness mostly repeats.", "note": "This is one small glass. Its step scatters from glass to glass by 0.6 to 1.2 V, depending on the layer, so only the mean of many is a prediction. A state's shares are of its weight inside VASP's PAW spheres, and another division would give other shares.", "zero_of_the_shifts": "The blank only adds HfO₂ to HfO₂, which should shift nothing, yet its vacuum step lies 0.26 ± 0.05 V from that of the stack with no layer, for an unknown cause. So the zero of these shifts is unsure by about that much, and those from the blank were mostly more negative than the measured ones.", "threshold_shift_of_all_cells_V": {"mean": -0.338, "standard_error": 0.074, "cells": 128, "mean_from_the_stack_with_no_layer": -0.073}, "r2SCAN": {"vacuum_step_hafnia_less_silica_eV": -0.836, "slab_gap_eV": 4.258, "highest_filled_state_shares": {"Si": 0.0, "O": 0.95, "Hf": 0.05, "Eu": 0.01, "Ga": 0.0}, "lowest_empty_state_shares": {"Si": 0.04, "O": 0.34, "Hf": 0.17, "Eu": 0.34, "Ga": 0.1}, "threshold_shift_V": -0.557, "largest_force_left_eV_per_angstrom": 0.281, "dopants": {"Eu": {"effective_coordination_number": 4.86, "oxygen_bond_angstrom": 2.276, "share_of_its_oxygens_on_Si": 0.27, "share_of_its_oxygens_on_Hf": 0.65}, "Ga": {"effective_coordination_number": 3.89, "oxygen_bond_angstrom": 1.859, "share_of_its_oxygens_on_Si": 0.12, "share_of_its_oxygens_on_Hf": 0.75}}, "Si_O_Si_bridges": 44, "oxygens_on_one_Si": 8, "O_O_bonds": 0}, "structure_from_the_learned_potentials": {"cell_angstrom": [10.5, 10.5, 29.0], "elements": "Si O O O O O O O O O Si Si O Si O O O O O Si O O Si Si Si O O Si O O O O O Si Si Si Si O O O Si O Si O O Si O Si O O O O O O O Si Si O O Si O Si Si O O Si O O O O O Si Hf Hf O Hf Hf O O O Hf O Hf O O O O O O O O O O O Hf Hf O O O O O O O O O O O Hf O O O Hf O Hf Hf O Hf O O Hf O Hf Hf O O Hf O O Hf O O Hf Hf O Hf O O O Hf O Hf O O Hf O O Eu Eu O O Eu O O O O Eu O Eu O Ga Eu O Ga O", "tags": "01001000000011111010000110011010001111010101011010101011001001100001111011121212221222222221112211222112122112121211121212221112211121211112122111111111111111111111", "positions_angstrom": [[1.001, 0.464, 6.222], [0.225, 9.403, 10.317], [0.733, 9.462, 5.596], [10.414, 1.648, 5.881], [3.54, 0.789, 16.322], [9.079, 9.995, 8.559], [3.467, 5.588, 7.434], [7.79, 6.24, 5.234], [2.524, 7.428, 5.609], [0.857, 7.606, 7.547], [3.625, 1.691, 6.686], [9.263, 5.832, 5.817], [9.237, 2.556, 12.59], [4.475, 8.873, 13.443], [3.204, 8.382, 14.261], [7.13, 3.88, 12.056], [7.24, 6.561, 11.614], [1.061, 4.887, 7.784], [2.436, 0.438, 10.977], [0.24, 6.236, 8.177], [2.949, 3.075, 7.173], [9.174, 3.035, 7.914], [0.988, 7.881, 5.945], [7.92, 5.138, 11.251], [2.608, 4.188, 11.247], [4.939, 6.402, 5.286], [7.831, 2.153, 5.856], [10.086, 1.637, 13.636], [0.093, 6.427, 9.755], [4.55, 7.909, 7.366], [7.143, 1.038, 12.369], [6.599, 3.22, 7.914], [0.977, 0.293, 7.828], [2.572, 4.368, 8.047], [7.836, 2.356, 11.777], [0.046, 10.472, 9.144], [0.22, 6.145, 11.36], [7.393, 8.948, 10.494], [10.41, 6.859, 5.224], [5.205, 8.036, 12.19], [3.802, 6.824, 6.401], [7.95, 2.32, 10.15], [9.294, 2.764, 6.29], [7.834, 4.818, 9.655], [5.089, 1.95, 6.018], [6.281, 7.745, 11.009], [2.856, 4.156, 9.62], [7.906, 3.385, 8.891], [1.705, 2.87, 11.627], [3.947, 0.714, 7.919], [4.304, 10.372, 12.743], [9.305, 6.053, 7.441], [0.181, 1.407, 9.977], [6.349, 5.993, 7.396], [1.645, 5.444, 11.613], [3.994, 0.254, 11.212], [7.565, 9.588, 8.89], [6.233, 4.165, 5.459], [0.031, 7.426, 12.29], [6.339, 5.727, 5.789], [6.504, 0.295, 8.664], [4.977, 0.477, 9.126], [1.194, 1.411, 11.239], [2.498, 0.951, 5.774], [7.126, 8.416, 7.871], [6.422, 2.822, 6.327], [9.533, 4.225, 5.564], [9.46, 5.143, 11.695], [5.618, 7.152, 9.672], [3.931, 4.224, 12.126], [4.52, 9.682, 10.059], [5.906, 7.376, 8.101], [1.801, 2.937, 19.641], [0.106, 0.291, 18.403], [8.894, 9.318, 18.138], [8.878, 7.132, 23.347], [5.374, 8.143, 19.604], [1.874, 8.386, 21.762], [2.08, 9.46, 18.122], [1.877, 0.412, 21.957], [3.626, 9.799, 22.246], [5.376, 8.387, 21.765], [5.47, 2.963, 19.611], [0.13, 5.982, 23.77], [3.626, 3.176, 23.718], [8.877, 5.66, 21.961], [0.127, 8.422, 23.719], [5.375, 3.136, 21.761], [7.123, 3.174, 23.717], [7.126, 8.425, 23.722], [3.628, 0.736, 23.771], [0.182, 9.56, 20.082], [3.56, 4.299, 20.114], [7.246, 7.046, 19.547], [3.627, 4.547, 22.246], [0.127, 9.797, 22.249], [5.217, 4.247, 18.055], [5.371, 9.619, 18.223], [0.127, 3.174, 23.715], [7.126, 0.735, 23.776], [1.877, 3.137, 21.761], [0.213, 4.309, 20.016], [7.166, 9.556, 20.089], [3.627, 5.985, 23.773], [5.124, 6.851, 18.028], [8.876, 8.387, 21.765], [5.379, 0.411, 21.957], [7.089, 0.215, 14.332], [0.11, 1.793, 19.902], [5.376, 5.661, 21.958], [10.487, 7.312, 16.236], [7.126, 9.797, 22.251], [3.952, 3.402, 15.42], [1.878, 7.132, 23.344], [7.19, 0.282, 18.326], [6.172, 1.967, 14.732], [9.083, 8.804, 16.08], [8.876, 0.41, 21.962], [7.136, 1.773, 19.766], [5.377, 1.882, 23.345], [3.619, 9.513, 20.11], [8.876, 1.883, 23.346], [5.376, 7.132, 23.347], [7.125, 5.986, 23.771], [3.691, 1.806, 19.698], [3.688, 0.307, 18.373], [5.572, 1.631, 17.819], [0.127, 0.735, 23.772], [1.878, 1.884, 23.344], [7.106, 4.277, 20.067], [3.589, 6.971, 20.003], [1.931, 8.118, 19.643], [7.125, 4.548, 22.246], [0.241, 9.995, 16.378], [0.128, 4.548, 22.245], [1.731, 1.518, 18.047], [8.951, 1.437, 18.082], [8.89, 4.384, 17.994], [8.866, 8.156, 19.77], [1.879, 5.662, 21.954], [8.893, 3.015, 19.552], [3.623, 8.426, 23.716], [8.876, 3.136, 21.762], [3.653, 5.555, 18.5], [0.488, 0.712, 12.567], [7.48, 10.346, 16.263], [9.612, 9.242, 12.128], [5.296, 4.079, 13.728], [8.231, 8.59, 14.135], [9.113, 0.438, 14.147], [1.868, 8.443, 16.117], [5.75, 9.073, 14.472], [4.768, 1.502, 10.426], [2.195, 6.861, 17.813], [7.674, 7.296, 16.486], [6.987, 5.608, 17.918], [6.075, 5.873, 14.481], [0.236, 5.603, 17.884], [0.051, 7.086, 19.446], [6.842, 7.432, 14.816], [2.067, 2.516, 16.1], [2.003, 4.142, 17.851], [4.966, 1.999, 16.1], [0.452, 2.41, 14.711]]}, "structure_after_r2SCAN": {"cell_angstrom": [10.5, 10.5, 29.0], "elements": "Si O O O O O O O O O Si Si O Si O O O O O Si O O Si Si Si O O Si O O O O O Si Si Si Si O O O Si O Si O O Si O Si O O O O O O O Si Si O O Si O Si Si O O Si O O O O O Si Hf Hf O Hf Hf O O O Hf O Hf O O O O O O O O O O O Hf Hf O O O O O O O O O O O Hf O O O Hf O Hf Hf O Hf O O Hf O Hf Hf O O Hf O O Hf O O Hf Hf O Hf O O O Hf O Hf O O Hf O O Eu Eu O O Eu O O O O Eu O Eu O Ga Eu O Ga O", "tags": "01001000000011111010000110011010001111010101011010101011001001100001111011121212221222222221112211222112122112121211121212221112211121211112122111111111111111111111", "positions_angstrom": [[1.001, 0.464, 6.222], [0.319, 9.346, 10.244], [0.733, 9.462, 5.596], [10.414, 1.648, 5.881], [3.575, 0.957, 16.096], [9.079, 9.995, 8.559], [3.467, 5.588, 7.434], [7.79, 6.24, 5.234], [2.524, 7.428, 5.609], [0.857, 7.606, 7.547], [3.625, 1.691, 6.686], [9.263, 5.832, 5.817], [9.267, 2.532, 12.479], [4.579, 8.932, 13.367], [3.229, 8.448, 14.0], [7.18, 3.846, 12.001], [7.259, 6.508, 11.62], [1.061, 4.887, 7.784], [2.489, 0.43, 11.054], [0.24, 6.236, 8.177], [2.949, 3.075, 7.173], [9.174, 3.035, 7.914], [0.988, 7.881, 5.945], [7.976, 5.11, 11.233], [2.641, 4.231, 11.227], [4.939, 6.402, 5.286], [7.831, 2.153, 5.856], [10.108, 1.709, 13.596], [0.08, 6.425, 9.753], [4.55, 7.909, 7.366], [7.25, 0.943, 12.214], [6.599, 3.22, 7.914], [0.977, 0.293, 7.828], [2.572, 4.368, 8.047], [7.871, 2.323, 11.7], [0.068, 10.448, 9.132], [0.233, 6.157, 11.357], [7.436, 8.917, 10.469], [10.41, 6.859, 5.224], [5.323, 8.06, 12.179], [3.802, 6.824, 6.401], [7.961, 2.288, 10.088], [9.294, 2.764, 6.29], [7.862, 4.818, 9.641], [5.089, 1.95, 6.018], [6.352, 7.716, 10.99], [2.872, 4.165, 9.607], [7.906, 3.385, 8.891], [1.775, 2.884, 11.597], [3.947, 0.714, 7.919], [4.51, 10.462, 12.71], [9.305, 6.053, 7.441], [0.212, 1.366, 10.004], [6.349, 5.993, 7.396], [1.657, 5.461, 11.601], [4.058, 0.301, 11.204], [7.565, 9.588, 8.89], [6.233, 4.165, 5.459], [-0.001, 7.424, 12.29], [6.339, 5.727, 5.789], [6.504, 0.295, 8.664], [4.983, 0.49, 9.111], [1.248, 1.421, 11.252], [2.498, 0.951, 5.774], [7.126, 8.416, 7.871], [6.422, 2.822, 6.327], [9.533, 4.225, 5.564], [9.501, 5.119, 11.696], [5.645, 7.139, 9.674], [3.983, 4.34, 12.065], [4.544, 9.704, 10.06], [5.906, 7.376, 8.101], [1.915, 3.419, 19.384], [0.223, 0.74, 18.215], [9.07, 9.792, 17.874], [9.01, 7.59, 23.05], [5.502, 8.532, 19.331], [2.006, 8.844, 21.466], [2.146, 9.919, 17.973], [2.01, 0.869, 21.66], [3.759, 10.256, 21.949], [5.509, 8.844, 21.468], [5.566, 3.4, 19.345], [0.262, 6.44, 23.474], [3.759, 3.633, 23.421], [9.009, 6.117, 21.664], [0.259, 8.88, 23.422], [5.508, 3.593, 21.464], [7.255, 3.632, 23.42], [7.259, 8.882, 23.425], [3.76, 1.193, 23.474], [0.279, 9.988, 19.843], [3.664, 4.758, 19.836], [7.352, 7.499, 19.248], [3.76, 5.005, 21.949], [0.259, 10.254, 21.952], [5.263, 4.641, 17.79], [5.481, 10.035, 18.017], [0.26, 3.631, 23.419], [7.258, 1.192, 23.479], [2.01, 3.594, 21.464], [0.336, 4.762, 19.747], [7.332, 10.006, 19.814], [3.76, 6.442, 23.477], [5.218, 7.285, 17.73], [9.008, 8.844, 21.468], [5.511, 0.868, 21.66], [7.043, 0.305, 14.172], [0.227, 2.254, 19.639], [5.508, 6.119, 21.661], [10.66, 7.913, 15.871], [7.259, 10.255, 21.954], [4.042, 3.604, 15.217], [2.011, 7.589, 23.048], [7.298, 0.714, 18.106], [6.19, 2.112, 14.447], [9.264, 9.366, 15.85], [9.008, 0.868, 21.665], [7.227, 2.228, 19.488], [5.51, 2.34, 23.048], [3.741, 9.938, 19.858], [9.009, 2.34, 23.049], [5.509, 7.59, 23.05], [7.258, 6.443, 23.474], [3.82, 2.254, 19.491], [3.788, 0.715, 18.226], [5.628, 2.002, 17.587], [0.26, 1.192, 23.475], [2.01, 2.341, 23.048], [7.219, 4.719, 19.764], [3.714, 7.407, 19.721], [2.029, 8.522, 19.397], [7.258, 5.005, 21.949], [0.403, 10.58, 16.171], [0.26, 5.005, 21.949], [1.904, 1.935, 17.888], [9.053, 1.857, 17.851], [9.029, 4.728, 17.702], [8.966, 8.593, 19.483], [2.012, 6.119, 21.658], [9.004, 3.441, 19.278], [3.755, 8.883, 23.42], [9.008, 3.594, 21.466], [3.758, 5.993, 18.217], [0.548, 0.749, 12.595], [7.473, 10.68, 16.084], [9.601, 9.29, 12.059], [5.437, 4.324, 13.661], [8.195, 8.835, 13.946], [9.144, 0.522, 14.162], [2.084, 8.98, 15.891], [5.75, 9.154, 14.493], [4.788, 1.544, 10.386], [2.319, 7.323, 17.55], [8.008, 7.732, 16.389], [7.094, 5.956, 17.579], [6.331, 5.998, 14.765], [0.309, 6.074, 17.478], [0.154, 7.543, 19.117], [7.016, 7.649, 14.821], [2.101, 2.838, 15.891], [2.108, 4.586, 17.575], [5.012, 2.148, 15.852], [0.425, 2.639, 14.551]]}, "run_times": ["melt and quench of 2 cells with the learned potential PET-MAD, 64 runs (164 atoms): 2,820 to 4,438 s each on 4 vCPUs (AMD EPYC, Intel Xeon).", "r²SCAN relaxation in VASP, 128 runs (164 atoms): 998 to 4,667 s each on 16 vCPUs (AMD EPYC, Intel Xeon).", "HSE06 single point in VASP, 4 runs (164 atoms): 1,735 to 1,908 s each on 16 vCPUs (AMD EPYC, Intel Xeon)."]}